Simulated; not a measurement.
{"formula": "Li7Co3Mn2O12", "space_group": "C2/m", "property": "band gap", "method": {"name": "HSE06, without phonons or spin–orbit coupling", "program": "dft", "known_error": "In our tests on 44 magnetic insulators of 3d metals, HSE06 missed the measured gap, mostly an edge of absorption, by 0.7 eV on average, and was usually too wide."}, "notes": ["The least direct gap is taken within one spin.", "If this gap lies between the filled and the empty d levels of Co, HSE06 may overstate it, since in pyrite it sets such levels over 1 eV farther apart than GW does (Zhang and Jiang, 2021, Front. Chem. 9, 747972).", "HSE06's band edges were sought on its k-mesh, at points where the ground state's bands lie at or near their edges, and where its own levels pointed to a narrower gap. So a place that symmetry doesn't fix is usually taken from those bands, and is only rough.", "Excitations within a partly filled d shell can absorb light far below this gap.", "Coordinates of k are in the reciprocal axes of the conventional cell.", "The remaining notes are on the crystal's structure and ground state.", "r²SCAN+U can choose the wrong magnetic order, or give one to a crystal that really has none."], "caution": "The crystal's structure or ground state is in some doubt; see the notes after the results.", "structure": {"cell": {"a": 4.886, "b": 8.463, "c": 9.52, "beta": 99.85}, "sites": [["Li", "2a", 0, 0, 0], ["Li", "4i", 0.2439, 0, 0.7483], ["Li", "8j", 0.2478, 0.1639, 0.2516], ["Co", "2d", 0, 0.5, 0.5], ["Co", "4h", 0, 0.1669, 0.5], ["Mn", "4g", 0, 0.3333, 0], ["O", "4i", 0.1303, 0, 0.3905], ["O", "4i", 0.3941, 0, 0.1135], ["O", "8j", 0.1306, 0.3333, 0.3918], ["O", "8j", 0.1403, 0.1781, 0.8865]], "relaxed_in": "r²SCAN+U (U = 2.3 eV on Co and 1.7 eV on Mn)", "starting_structure": "a calculated one from the Materials Project"}, "values": {"band_gap_eV": 3.58, "gap_type": "indirect", "valence_top_at": "near k = (0.15, 0.48, −0.51)", "conduction_bottom_at": "near k = (0.66, 0, −0.24)", "least_direct_gap_eV": 3.74, "least_direct_gap_at": "near k = (0.24, 0.6, 0.41)", "sizes_of_the_largest_moments_within_atomic_spheres_μB": {"Mn": 2.62}}, "ground_state": {"method": "r²SCAN+U", "program": "dft", "energy_above_hull_meV_per_atom": 1, "band_gap_eV": 2.35, "magnetic_order": "ferromagnetic", "kind_of_order_is_decided_in_this_method": false}, "notes_on_the_results": {"notes": ["Both edges belong to the majority spin.", "The remaining notes are on the crystal's structure and ground state.", "The magnetic order is undecided, since the lowest states are too close to rank with confidence."]}, "run_times": {"this_property": ["HSE06 single point with band energies (24 atoms, 45 k-points, bands at 10 k-points, spin-polarised): 64 s on 16 vCPUs (Intel Xeon)."]}}